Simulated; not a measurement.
{"formula": "Zn2MnTe3", "space_group": "Cc", "property": "surface energy and band edges", "of": {"face": "(0 1 0)", "terminations": ["Zn2Te2, with ZnMnTe2 at 2.16 Å beneath it as cut", "ZnMnTe2, with ZnMnTe2 at 2.20 Å beneath it as cut"]}, "method": {"name": "r²SCAN+rVV10 on a slab, with HSE06 for the band edges that are marked so", "program": "dft", "known_error": "Magnets with a gap are untested, and on ten faces of other crystals ionisation energies were on average 0.8 eV too low in r²SCAN and 0.4 eV off in HSE06, and up to 1.7 and 1.1 too low."}, "notes": ["The slab was started in the crystal's magnetic order, and no other was tried at the face.", "The moments are sizes, for each element's outermost atoms, however deep those lie. Each is within a sphere whose radius is about 0.4 of its atom's shortest bond, so a change in that bond at the face changes the value by that alone.", "The cut breaks 5.6 Zn–Te (2.64 Å) and 1.9 Mn–Te (2.71 Å) bonds per nm², for the two new faces together.", "The slab's two sides differ, so its energy and stress are their means, and any pair of numbers is in the order of the terminations.", "The slab's atoms weren't shaken in DFT, so any distortion that orders the orbitals at the face may have been missed. In our tests with a U on six faces whose ions have a choice of orbitals, shaking lowered two surface energies, by 12 and 23%.", "The slab is bare and stoichiometric. A learned potential (PET-OMat) chose its cut and starting positions, from which r²SCAN+rVV10 relaxed it, with its middle held. A reconstruction may have been missed.", "The remaining notes are on the crystal's structure and ground state.", "Without a U, the gap in r²SCAN+rVV10 of a compound with moments on an open d shell can be several times too narrow.", "With spin–orbit coupling a gap in r²SCAN+rVV10 is usually too narrow, so it needn't be nearer the real one than the gap without.", "r²SCAN+rVV10 can choose the wrong magnetic order, or give one to a crystal that really has none."], "caution": "The crystal's structure or ground state is in some doubt; see the notes after the results.", "structure": {"cell": {"a": 7.538, "b": 13.063, "c": 7.5, "beta": 109.34}, "sites": [["Zn", "4a", 0, 0.0835, 0], ["Zn", "4a", 0.0001, 0.2474, 0.5004], ["Mn", "4a", 0.0005, 0.4164, 0.9994], ["Te", "4a", 0.1189, 0.0822, 0.3727], ["Te", "4a", 0.1285, 0.2463, 0.8737], ["Te", "4a", 0.1296, 0.4122, 0.3808]], "relaxed_in": "r²SCAN+rVV10", "starting_structure": "a calculated one from the Alexandria database", "slab": {"atoms": 72, "thickness_A": 19.6, "surface_cell": {"a": 7.5, "b": 14.44, "gamma": 80.0}}}, "values": {"mean_surface_energy_J_per_m2": 0.46, "ionisation_energy_eV": [5.57, 5.57], "electron_affinity_eV": [3.64, 3.64], "ionisation_energy_hse06_eV": [5.86, 5.86], "electron_affinity_hse06_eV": [3.17, 3.17], "mean_tensile_surface_stress_averaged_over_directions_N_per_m": 0.3, "outer_atoms_move_out_from_slab_middle_A": [{"Te": 0.2, "Zn": -0.56}, {"Te": 0.21, "Zn": -0.56, "Mn": -0.62}], "moment_within_spheres_of_topmost_atoms_μB": [{"Mn": 4.33}, {"Mn": 4.36}], "their_moment_within_spheres_in_the_crystal_μB": [{"Mn": 4.33}, {"Mn": 4.33}]}, "ground_state": {"method": "r²SCAN+rVV10", "program": "dft", "energy_above_hull_meV_per_atom": 17, "magnetic_order": "antiferromagnetic"}, "notes_on_the_results": {"notes": ["The values leave out spin–orbit coupling, which takes the crystal's gap from 1.93 to 1.73 eV, and can move both band edges.", "Another cut of this face gives 0.5 J/m².", "The remaining notes are on the crystal's structure and ground state.", "The ground state's band edges weren't searched for again with spin–orbit coupling, so its gap with that may be too wide."]}, "run_times": {"this_property": ["The learned potential PET-OMat, first guess at the structure, which DFT may not use (24 atoms): 8 s on 4 vCPUs (AMD EPYC).", "The learned potential PET-OMat, screening and relaxations of candidate slabs, 5 runs: from 8 s (at most 96 atoms) to 3.5 min (at most 96 atoms, 12 faces) on 16 vCPUs, summing to 6.3 min.", "r²SCAN+rVV10 single point, 20 runs (spin-polarised): from 21 s (24 atoms, 18 k-points) to 18 min (48 atoms, 64 k-points, cell with vacuum) on 16 vCPUs, summing to 92 min.", "r²SCAN+rVV10 single point, 4 runs (spin-polarised): from 5.3 min (48 atoms, 192 k-points) to 45 min (96 atoms, 32 k-points, cell with vacuum) on 32 vCPUs (Intel Xeon), summing to 66 min.", "r²SCAN+rVV10 relaxation in a fixed cell, 7 runs (spin-polarised, cell with vacuum): from 63 s (48 atoms, 6 k-points, 4 steps) to 9.9 min (48 atoms, 25 k-points, 5 steps) on 16 vCPUs (Intel Xeon), summing to 34 min.", "r²SCAN+rVV10 relaxation in a fixed cell, 2 runs (3 k-points, spin-polarised, cell with vacuum, 4 steps): 3.6 min (120 atoms) and 14 min (192 atoms) on 32 vCPUs (Intel Xeon).", "r²SCAN+rVV10 single point with band energies, 3 runs (spin-polarised): from 26 s (24 atoms, 12 k-points, bands at 1 k-point) to 15 min (72 atoms, 6 k-points, bands at 17 k-points, cell with vacuum) on 16 vCPUs (Intel Xeon), summing to 25 min.", "r²SCAN+rVV10 single point with band energies (192 atoms, 3 k-points, bands at 11 k-points, spin-polarised, cell with vacuum): 25 min on 32 vCPUs (Intel Xeon).", "HSE06 single point with band energies (24 atoms, 12 k-points, bands at 7 k-points, spin-polarised): 2.1 min on 32 vCPUs (Intel Xeon).", "HSE06 single point, 3 runs (spin-polarised, cell with vacuum): from 2.8 min to 4.7 min (both of those: 48 atoms, 2 k-points) on 16 vCPUs (Intel Xeon), summing to 12 min.", "Together these used 104 vCPU-hours.", "These runs were for 5 cuts of its faces together."]}}